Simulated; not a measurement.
{"formula": "Sr2FeRhO6", "space_group": "Fm-3m", "property": "plasma frequency and Fermi velocity", "method": {"name": "r²SCAN+U (U = 2.5 eV on Fe)", "program": "The DFT code and BoltzTraP2 26.3.1", "known_error": "In our tests on 28 metals, its plasma frequencies missed the measured ones by 13% in the median and were mostly too high, most of all in the magnets Fe and FeSn, at 1.7 and 2.6 times the measured."}, "notes": ["BoltzTraP2 interpolated the bands from 165 irreducible k-points. The sums over the Fermi surface are at 300 K, without spin–orbit coupling. The plasma frequency is Drude's, unscreened. All electrons are taken to have one mean free path λ, which isn't calculated. Correlations that make electrons heavier are left out.", "These figures depend on the U, and this method can leave a real Mott insulator metallic.", "These are the figures of the magnetic order that is given, and can change much with that order.", "The remaining notes are on the crystal's structure and ground state.", "r²SCAN+U can choose the wrong magnetic order, or give one to a crystal that really has none."], "caution": "The crystal's structure or ground state is in some doubt; see the notes after the results.", "structure": {"cell": {"a": 7.844}, "sites": [["Sr", "8c", 0.25, 0.25, 0.25], ["Fe", "4a", 0, 0, 0], ["Rh", "4b", 0.5, 0.5, 0.5], ["O", "24e", 0.2521, 0, 0]], "relaxed_in": "r²SCAN+U (U = 2.5 eV on Fe)", "starting_structure": "a calculated one from the Alexandria database"}, "values": {"plasma_frequency_eV": 2.37, "rms_fermi_velocity_1e5_m_per_s": 3.11, "resistivity_times_mean_free_path_1e-16_ohm_m2": 29.4, "spin_polarisation_of_current_percent": -100}, "ground_state": {"method": "r²SCAN+U", "program": "dft", "energy_above_hull_meV_per_atom": 0, "magnetic_order": "ferromagnetic"}, "notes_on_the_results": {"notes": ["The mean plasma frequency is 0.00 eV for the majority spin and 2.37 eV for the minority spin, which add in squares. In these sums the two spins have 0.00 and 0.27 states per eV and atom. With one relaxation time, the current's spin polarisation is 100%, in favour of the minority spin.", "The remaining notes are on the crystal's structure and ground state.", "The Rh ions lie on a symmetry axis and, by a rough count from the net moment, may have their d level partly filled. Uniform strains that split it led to no clearly lower state, but no run started from a Jahn–Teller distortion that alternates from ion to ion. So r²SCAN+U could have missed a gap that needs such a distortion, or an order of the orbitals or charges.", "The crystal comes out as a metal with its U, which suits insulators: a U favours moments, and an order of charges or orbitals that would open a gap can be missed.", "The ground state leaves out spin–orbit coupling, which is strong on Rh, and can change or remove the moments, and with them the order and any gap."]}, "run_times": {"this_property": ["r²SCAN+U single point with band energies, 5 runs (10 atoms, 1,024 k-points, spin-polarised): from 8 s (bands at 35 k-points) to 21 s (bands at 320 k-points) on 16 vCPUs (AMD EPYC), summing to 71 s.", "BoltzTraP2, band interpolation and Boltzmann transport, 3 runs (10 atoms, 5 bands): from 4 s (35 irreducible k-points) to 5 s (165 irreducible k-points) on 4 vCPUs (AMD EPYC), summing to 13 s.", "Together these used 20 vCPU-minutes."]}}